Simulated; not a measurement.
{"formula": "NbV6Sn6", "space_group": "P6/mmm", "property": "electric field gradients and quadrupole couplings", "method": {"name": "r²SCAN", "program": "dft", "known_error": "In our tests on 74 crystals, none a known magnet or with a U, 83 quadrupole couplings lay typically 10% from the measured ones, but small ones can be far off, and in four salts with nearly degenerate d orbitals Fe's Mössbauer splittings were mostly 1.6 to 3 times too large."}, "notes": ["The gradients are for atoms at rest. Vzz is the tensor's principal value of largest size. A coupling is the size of eQVzz/h, for the isotope's tabulated quadrupole moment Q (Stone, IAEA, INDC(NDS)-0833, 2021). A site's number counts its element's sites in the structure's order.", "Spin–orbit coupling is left out, which can move the gradients at and beside Sn. In our tests it moved some heavy elements' by next to nothing, and Bi's in Bi₂Se₃ by over half.", "The gradients are those of the magnetic state, whose order, uneven filling of the orbitals or slight distortion can give a site a gradient or an asymmetry that the structure's symmetry forbids. Where it makes a site's atoms differ, the largest is given. An NQR line leaves out the hyperfine field of that order, which would split it.", "The remaining notes are on the crystal's structure and ground state.", "r²SCAN puts grey tin, the reference for Sn, about 0.1 eV per atom too far below white tin, the metal (against the real difference in Mehl et al., arXiv:2010.07168). So a metal's formation energy can be about 0.1 eV too high for each Sn atom, as our fit to measured intermetallics also finds, with a wide scatter. That changes its energy above the hull only where elemental Sn is a competing phase.", "r²SCAN can give a metal moments that are too large, or that the real one lacks, and can choose the wrong order."], "caution": "Some of these results are doubtful; see the notes after them.", "structure": {"cell": {"a": 5.416, "c": 9.266}, "sites": [["Nb", "1a", 0, 0, 0], ["V", "6i", 0.5, 0, 0.2479], ["Sn", "2c", "1/3", "2/3", 0], ["Sn", "2d", "1/3", "2/3", 0.5], ["Sn", "2e", 0, 0, 0.3077]], "relaxed_in": "r²SCAN", "starting_structure": "a guess, made by putting other elements into another crystal's structure, and relaxing or resizing it with learned potentials"}, "values": {"sites": {"Nb": {"Vzz_1e21_V_per_m2": -4.48, "asymmetry": 0.33, "Vzz_axis": "along c (towards a neighbouring Sn)", "isotope": "93Nb", "quadrupole_coupling_size_MHz": 34.7, "highest_NQR_line_MHz": 5.72}, "V": {"Vzz_1e21_V_per_m2": -6.22, "asymmetry": 0.64, "isotope": "51V", "quadrupole_coupling_size_MHz": 7.82, "highest_NQR_line_MHz": 1.6}, "Sn1": {"Vzz_1e21_V_per_m2": -19.8, "asymmetry": 0.05}, "Sn2": {"Vzz_1e21_V_per_m2": -23.7, "asymmetry": 0.01}, "Sn3": {"Vzz_1e21_V_per_m2": 18.4, "asymmetry": 0.05}}}, "ground_state": {"method": "r²SCAN", "program": "dft", "energy_above_hull_meV_per_atom": 14, "magnetic_order": "ferrimagnetic"}, "notes_on_the_results": {"notes": ["By Löwdin's projections, Nb's d orbitals hold 4.49 electrons, and dxy + dx²−y² − (dxz + dyz)/2 − dz² is −0.16, with z along the axis of Vzz. These counts move charge from anions to cations, so they compare only between sites with like neighbours, and to about 0.03 electron. A positive imbalance makes Vzz more positive, but uneven p orbitals, which aren't counted, often outweigh it.", "At V, Sn1, Sn2 and Sn3, a coarser mesh of k-points may change the gradient by up to a quarter, or by 0.04 × 10²¹ V/m² where it is small.", "The remaining notes are on the crystal's structure and ground state.", "In its magnetic order, a distortion strains the crystal by up to 0.3%, which is averaged out in the structure that is given."]}, "run_times": {"this_property": ["r²SCAN single point with electric field gradients, 2 runs (13 atoms, spin-polarised): 41 s (384 k-points) and 86 s (864 k-points) on 16 vCPUs (AMD EPYC).", "r²SCAN single point (13 atoms, 600 k-points, spin-polarised): 95 s on 16 vCPUs (AMD EPYC).", "Together these used 59 vCPU-minutes."]}}